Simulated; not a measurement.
{"formula": "C7H6N2S3", "space_group": "P2_1/c", "property": "band gap", "method": {"name": "HSE06, without phonons or spin–orbit coupling, but for the values that name the coupling", "program": "dft", "known_error": ""}, "notes": ["HSE06's band edges were sought on its k-mesh, at points where the ground state's bands lie at or near their edges, and where its own levels pointed to a narrower gap. So a place that symmetry doesn't fix is usually taken from those bands, and is only rough.", "Coordinates of k are in the reciprocal axes of the conventional cell."], "values": {"band_gap_eV": 2.24, "gap_type": "indirect", "valence_top_at": "Γ", "conduction_bottom_at": "zone-boundary point k = (0.5, 0, −0.5)", "least_direct_gap_eV": 2.4, "least_direct_gap_at": "near k = (0.31, 0.03, −0.47)", "band_gap_with_spin_orbit_eV": 2.24}, "structure": {"cell": {"a": 5.69, "b": 7.405, "c": 20.219, "beta": 101.95}, "sites": [["C", "4e", 0.0641, 0.1009, 0.378], ["C", "4e", 0.0685, 0.0707, 0.3103], ["C", "4e", 0.1276, 0.6187, 0.2401], ["C", "4e", 0.1418, 0.6821, 0.1046], ["C", "4e", 0.3307, 0.6968, 0.2228], ["C", "4e", 0.3375, 0.7281, 0.1552], ["C", "4e", 0.4386, 0.658, 0.354], ["H", "4e", -0.015, 0.7392, 0.0068], ["H", "4e", 0.2237, 0.0058, 0.2974], ["H", "4e", 0.2177, 0.0095, 0.4719], ["H", "4e", 0.2787, 0.7127, 0.5278], ["H", "4e", 0.3875, -0.014, 0.4148], ["H", "4e", 0.4941, 0.7114, 0.6415], ["N", "4e", 0.1454, 0.7059, 0.0369], ["N", "4e", 0.2587, 0.062, 0.4291], ["S", "4e", 0.1503, 0.5773, 0.326], ["S", "4e", 0.4246, 0.156, 0.065], ["S", "4e", 0.4322, 0.2411, 0.2098]], "relaxed_in": "r²SCAN+rVV10", "starting_structure": "a measured one from the Crystallography Open Database"}, "ground_state": {"method": "r²SCAN+rVV10", "program": "dft", "energy_above_hull_meV_per_atom": 179, "band_gap_eV": 1.62, "magnetic_order": "none"}, "notes_on_the_results": {"notes": ["Spin–orbit coupling doesn't change the gap in r²SCAN on this structure, and so is taken not to change HSE06's."]}, "run_times": {"this_property": ["HSE06 single point with band energies (72 atoms, 12 k-points, bands at 7 k-points): 71 s on 32 vCPUs (Intel Xeon).", "r²SCAN single point, 2 runs (72 atoms): 13 s (12 k-points) and 13 s (48 k-points) on 16 vCPUs.", "r²SCAN single point with band energies, 3 runs (72 atoms, 12 k-points): from 16 s (bands at 17 k-points) to 39 s (bands at 54 k-points) on 16 vCPUs (Intel Xeon), summing to 83 s.", "r²SCAN+SOC single point with band energies (72 atoms, 12 k-points, with a search for the band edges over many further k-points): 20 s on 16 vCPUs (AMD EPYC).", "Together these used 72 vCPU-minutes.", "Of these, the runs added for a study of the band edges with spin–orbit coupling (methods run: r²SCAN, r²SCAN+SOC) used 34 vCPU-minutes.", "A calculation may also rest on runs that weren't added for it."]}}